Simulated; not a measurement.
{"formula": "Zr2MnFe3", "space_group": "R-3m", "property": "electric field gradients and quadrupole couplings", "method": {"name": "r²SCAN", "program": "dft", "known_error": "In our tests on 74 crystals, none a known magnet or with a U, 83 quadrupole couplings lay typically 10% from the measured ones, but small ones can be far off, and in four salts with nearly degenerate d orbitals Fe's Mössbauer splittings were mostly 1.6 to 3 times too large."}, "notes": ["The gradients are for atoms at rest. Vzz is the tensor's principal value of largest size. A coupling is the size of eQVzz/h, for the isotope's tabulated quadrupole moment Q (Stone, IAEA, INDC(NDS)-0833, 2021).", "The gradients are those of the magnetic state, whose order, uneven filling of the orbitals or slight distortion can give a site a gradient or an asymmetry that the structure's symmetry forbids. Where it makes a site's atoms differ, the largest is given. An NQR line leaves out the hyperfine field of that order, which would split it.", "The remaining notes are on the crystal's structure and ground state.", "r²SCAN puts the magnetic metals Cr, Fe and Co too low in energy beside many of their compounds, so one that has been made can seem unstable, most of all where that element is among its competing phases.", "r²SCAN can give a metal moments that are too large, or that the real one lacks, and can choose the wrong order."], "caution": "Some of these results are doubtful; see the notes after them.", "structure": {"cell": {"a": 5.002, "c": 12.563}, "sites": [["Zr", "6c", 0, 0, 0.3756], ["Mn", "3a", 0, 0, 0], ["Fe", "9d", 0.5, 0, 0.5]], "relaxed_in": "r²SCAN", "starting_structure": "a calculated one from the Materials Project"}, "values": {"sites": {"Zr": {"Vzz_1e21_V_per_m2": 0.65, "asymmetry": 0.0, "isotope": "91Zr", "quadrupole_coupling_size_MHz": 2.76, "highest_NQR_line_MHz": 0.829}, "Mn": {"Vzz_1e21_V_per_m2": -5.16, "asymmetry": 0.0, "Vzz_axis": "along c", "isotope": "55Mn", "quadrupole_coupling_size_MHz": 41.2, "highest_NQR_line_MHz": 12.4}, "Fe": {"Vzz_1e21_V_per_m2": -5.49, "asymmetry": 0.14}}}, "ground_state": {"method": "r²SCAN", "program": "dft", "energy_above_hull_meV_per_atom": 5, "magnetic_order": "ferrimagnetic"}, "notes_on_the_results": {"notes": ["By Löwdin's projections, Mn's d orbitals hold 5.80 electrons, and dxy + dx²−y² − (dxz + dyz)/2 − dz² is −0.09, with z along the axis of Vzz. These counts move charge from anions to cations, so they compare only between sites with like neighbours, and to about 0.03 electron. A positive imbalance makes Vzz more positive, but uneven p orbitals, which aren't counted, often outweigh it.", "At Zr and Fe, a coarser mesh of k-points may change the gradient by up to a quarter, or by 0.04 × 10²¹ V/m² where it is small."]}, "run_times": {"this_property": ["r²SCAN single point with electric field gradients, 2 runs (6 atoms, spin-polarised): 32 s (13×13×13 k-mesh) and 46 s (16×16×16 k-mesh) on 16 vCPUs (AMD EPYC).", "r²SCAN single point (6 atoms, 1,024 k-points, spin-polarised): 55 s on 4 vCPUs (AMD EPYC).", "Together these used 24 vCPU-minutes."]}}